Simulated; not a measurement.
{"formula": "Nb2RuPd", "space_group": "P4/mmm", "property": "plasma frequency and Fermi velocity", "method": {"name": "r²SCAN", "program": "The DFT code and BoltzTraP2 26.3.1", "known_error": "In our tests on 28 metals, its plasma frequencies missed the measured ones by 13% in the median and were mostly too high, most of all in the magnets Fe and FeSn, at 1.7 and 2.6 times the measured."}, "notes": ["BoltzTraP2 interpolated the bands from 288 irreducible k-points. The sums over the Fermi surface are at 300 K, without spin–orbit coupling. The plasma frequency is Drude's, unscreened. All electrons are taken to have one mean free path λ, which isn't calculated. Correlations that make electrons heavier are left out."], "structure": {"cell": {"a": 2.887, "c": 7.687}, "sites": [["Nb", "2g", 0, 0, 0.234], ["Ru", "1c", 0.5, 0.5, 0], ["Pd", "1d", 0.5, 0.5, 0.5]], "relaxed_in": "r²SCAN", "starting_structure": "a calculated one from the Alexandria database"}, "values": {"plasma_frequency_eV": 5.47, "rms_fermi_velocity_1e5_m_per_s": 5.36, "resistivity_times_mean_free_path_1e-16_ohm_m2": 9.44, "lowest_plasma_frequency_eV": 3.88, "highest_plasma_frequency_eV": 6.11, "resistivity_times_mean_free_path_along_best_axis_1e-16_ohm_m2": 7.48, "resistivity_times_mean_free_path_along_worst_axis_1e-16_ohm_m2": 19.8}, "ground_state": {"method": "r²SCAN", "program": "dft", "energy_above_hull_meV_per_atom": 85, "magnetic_order": "none"}, "notes_on_the_results": {"notes": ["The plasma frequency is 6.11 eV in the ab plane and 3.88 along c, with a root mean square of 5.47. On their own k-mesh, these sums have 0.64 states per eV and atom at the Fermi level.", "The resistivity times λ is 7.48 × 10⁻¹⁶ Ω m² in the ab plane and 19.8 along c, with a harmonic mean of 9.44."]}, "run_times": {"this_property": ["r²SCAN single point with band energies, 3 runs (4 atoms, 726 k-points): from 10 s (bands at 126 k-points) to 15 s (bands at 320 k-points) on 4 vCPUs (AMD EPYC), summing to 36 s.", "BoltzTraP2, band interpolation and Boltzmann transport, 2 runs (4 atoms, 7 bands): 10 s (126 irreducible k-points) and 13 s (288 irreducible k-points) on 4 vCPUs (AMD EPYC).", "Together these used 3.9 vCPU-minutes."]}}